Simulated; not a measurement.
{"formula": "MgTa2O6", "space_group": "Pmn2_1", "property": "phonon spectrum", "method": {"name": "harmonic phonons by finite displacements in r²SCAN", "program": "The DFT code for the forces and phonopy 4.13 for the interpolation, with our own scripts for the force constants and sums", "known_error": "In our tests of r²SCAN on insulators without moments, the highest optical frequency at Γ, without any longitudinal shift, was typically 1.3% from the measured one (91 crystals) and the entropy at 298 K 1.2% (62), with nine in ten within about 6 and 4%, but one soft polar mode was 30% too low."}, "notes": ["The force constants are from frozen waves at 8 distinct wavevectors, on a superlattice that is at least 10 Å across.", "The LO–TO splitting is from Born charges and ε∞ found by perturbation theory with r²SCAN.", "The optical frequencies at Γ are without the shift of the longitudinal modes.", "The sums over the modes are given whether or not the crystal survives to each temperature, and leave out anharmonicity and thermal expansion.", "An instability between the calculated wavevectors could be missed, as could a weak one to a uniform strain.", "The Debye temperature is that of a Debye spectrum with the same mean frequency, and can lie far from the usual one, which rests on the sound waves.", "The dispersion's lines are in the reciprocal axes of the conventional cell, and run from Γ up to the wave that doubles the primitive cell. A point with * is interpolated, which is least sure for the lowest branches, and can make a real mode imaginary. At ζ = 0 the longitudinal modes have their shift for that direction.", "Wavevectors q are in the reciprocal axes of the conventional cell.", "The values leave out spin–orbit coupling.", "The remaining notes are on the crystal's structure and ground state.", "In a wide-gap oxide of Ti, V, Nb, Ta, Mo or W, the gap in r²SCAN is typically 0 to 15% below the measured edge of absorption, by our tests."], "structure": {"cell": {"a": 7.501, "b": 5.493, "c": 5.149}, "sites": [["Mg", "2a", 0, 0.1768, 0], ["Ta", "4b", 0.2475, 0.7387, 0.0233], ["O", "2a", 0, 0.2713, 0.3865], ["O", "2a", 0, 0.7882, 0.1299], ["O", "4b", 0.1827, 0.4356, 0.8545], ["O", "4b", 0.1919, 0.9777, 0.7609]], "relaxed_in": "r²SCAN", "starting_structure": "a calculated one from the Alexandria database"}, "values": {"has_imaginary_modes": false, "highest_frequency_cm-1": 939, "optical_frequencies_at_gamma_cm-1": [50, 73, 75, 101, 140, 145, 169, 183, 185, 191, 193, 196, 218, 243, 253, 260, 270, 274, 275, 285, 291, 294, 305, 328, 331, 334, 340, 348, 380, 383, 400, 427, 438, 449, 455, 457, 481, 494, 495, 524, 531, 557, 576, 599, 624, 638, 639, 658, 852, 907, 930], "highest_longitudinal_frequency_at_gamma_cm-1": 939, "frequencies_at_zone_boundary_cm-1": {"q = (0, 1/2, 0)": [43, 56, 106, 112, 125, 143, 150, 152, 154, 159, 167, 185, 204, 216, 219, 243, 249, 253, 269, 278, 280, 291, 311, 316, 316, 321, 324, 328, 334, 365, 375, 392, 397, 409, 416, 421, 429, 448, 462, 480, 510, 512, 519, 534, 586, 603, 638, 642, 649, 656, 865, 879, 897, 907], "q = (0, 0, 1/2)": [52, 52, 101, 101, 119, 119, 148, 148, 152, 152, 174, 174, 214, 214, 238, 238, 249, 249, 266, 266, 274, 274, 295, 295, 315, 315, 330, 330, 342, 342, 372, 372, 412, 412, 416, 416, 449, 449, 485, 485, 525, 525, 532, 532, 586, 586, 610, 610, 632, 632, 875, 875, 896, 896], "q = (0, 1/2, 1/2)": [53, 53, 78, 78, 81, 81, 121, 121, 148, 148, 190, 190, 227, 227, 228, 228, 255, 255, 277, 277, 282, 282, 298, 298, 312, 312, 336, 336, 364, 364, 364, 364, 419, 419, 424, 424, 442, 442, 469, 469, 521, 521, 528, 528, 545, 545, 590, 590, 654, 654, 870, 870, 894, 894], "q = (1/2, 0, 0)": [54, 54, 58, 58, 136, 136, 143, 143, 157, 157, 177, 177, 197, 197, 232, 232, 247, 247, 252, 252, 270, 270, 297, 297, 316, 316, 331, 331, 347, 347, 375, 375, 411, 411, 422, 422, 459, 459, 475, 475, 513, 513, 560, 560, 580, 580, 613, 613, 649, 649, 829, 829, 925, 925], "q = (1/2, 1/2, 1/2)": [77, 77, 83, 83, 119, 119, 134, 134, 145, 145, 190, 190, 227, 227, 255, 255, 258, 258, 282, 282, 300, 300, 308, 308, 316, 316, 339, 339, 346, 346, 378, 378, 388, 388, 429, 429, 439, 439, 465, 465, 516, 516, 559, 559, 562, 562, 600, 600, 641, 641, 863, 863, 899, 899], "q = (1/2, 0, 1/2)": [105, 105, 109, 109, 121, 121, 146, 146, 159, 159, 164, 164, 227, 227, 239, 239, 241, 241, 257, 257, 285, 285, 295, 295, 313, 313, 330, 330, 368, 368, 376, 376, 406, 406, 424, 424, 445, 445, 480, 480, 524, 524, 570, 570, 588, 588, 607, 607, 623, 623, 863, 863, 905, 905], "q = (1/2, 1/2, 0)": [108, 108, 123, 123, 132, 132, 144, 144, 154, 154, 174, 174, 227, 227, 243, 243, 260, 260, 273, 273, 281, 281, 306, 306, 313, 313, 334, 334, 350, 350, 384, 384, 397, 397, 432, 432, 439, 439, 460, 460, 507, 507, 570, 570, 586, 586, 639, 639, 654, 654, 860, 860, 909, 909]}, "dispersion_cm-1": {"(ζ, 0, 0)": {"ζ = 0": [0, 0, 0, 50, 73, 75, 140, 145, 169, 179, 183, 185, 191, 196, 218, 243, 243, 253, 270, 274, 275, 280, 285, 291, 294, 328, 331, 334, 340, 343, 380, 383, 400, 419, 427, 438, 449, 455, 479, 481, 494, 495, 531, 545, 576, 599, 624, 626, 639, 658, 809, 852, 907, 939], "ζ = 1/4*": [32, 34, 67, 69, 79, 101, 138, 147, 169, 171, 183, 185, 187, 207, 211, 242, 245, 250, 256, 265, 269, 277, 287, 301, 308, 321, 329, 334, 338, 353, 376, 382, 401, 410, 434, 438, 443, 453, 476, 489, 494, 519, 531, 551, 573, 603, 613, 622, 642, 656, 815, 845, 913, 935], "ζ = 1/2": [54, 54, 58, 58, 136, 136, 143, 143, 157, 157, 177, 177, 197, 197, 232, 232, 247, 247, 252, 252, 270, 270, 297, 297, 316, 316, 331, 331, 347, 347, 375, 375, 411, 411, 422, 422, 459, 459, 475, 475, 513, 513, 560, 560, 580, 580, 613, 613, 649, 649, 829, 829, 925, 925]}, "(0, ζ, 0)": {"ζ = 0": [0, 0, 0, 50, 73, 75, 101, 140, 164, 169, 183, 191, 193, 196, 218, 243, 247, 260, 266, 270, 275, 277, 285, 294, 305, 323, 328, 334, 340, 348, 376, 380, 383, 427, 433, 445, 455, 457, 459, 492, 494, 495, 524, 539, 557, 599, 624, 638, 639, 658, 850, 852, 910, 930], "ζ = 1/4*": [36, 53, 61, 92, 96, 109, 122, 148, 154, 174, 182, 193, 193, 200, 227, 246, 248, 260, 271, 272, 275, 290, 292, 305, 307, 320, 327, 332, 338, 359, 378, 382, 382, 421, 428, 437, 444, 450, 458, 489, 502, 504, 530, 536, 566, 602, 624, 630, 656, 657, 856, 858, 905, 926], "ζ = 1/2": [43, 56, 106, 112, 125, 143, 150, 152, 154, 159, 167, 185, 204, 216, 219, 243, 249, 253, 269, 278, 280, 291, 311, 316, 316, 321, 324, 328, 334, 365, 375, 392, 397, 409, 416, 421, 429, 448, 462, 480, 510, 512, 519, 534, 586, 603, 638, 642, 649, 656, 865, 879, 897, 907]}, "(0, 0, ζ)": {"ζ = 0": [0, 0, 0, 50, 73, 75, 101, 141, 145, 183, 185, 190, 193, 196, 210, 218, 243, 253, 260, 272, 274, 285, 291, 292, 304, 305, 328, 331, 334, 348, 356, 383, 400, 421, 438, 449, 454, 457, 481, 483, 495, 507, 524, 531, 557, 576, 599, 638, 639, 656, 843, 852, 907, 930], "ζ = 1/4*": [38, 52, 57, 83, 94, 101, 121, 140, 146, 177, 188, 192, 198, 208, 214, 221, 255, 258, 261, 273, 277, 278, 296, 299, 300, 306, 328, 330, 333, 350, 372, 381, 390, 411, 419, 447, 449, 461, 481, 484, 508, 519, 528, 533, 560, 583, 609, 629, 638, 642, 852, 862, 897, 923], "ζ = 1/2": [52, 52, 101, 101, 119, 119, 148, 148, 152, 152, 174, 174, 214, 214, 238, 238, 249, 249, 266, 266, 274, 274, 295, 295, 315, 315, 330, 330, 342, 342, 372, 372, 412, 412, 416, 416, 449, 449, 485, 485, 525, 525, 532, 532, 586, 586, 610, 610, 632, 632, 875, 875, 896, 896]}}, "density_of_states": {"bin_width_cm-1": 50, "percent_of_modes": [1, 6, 9, 7, 7, 12, 12, 7, 9, 5, 6, 6, 6, 1, 0, 0, 1, 4, 3]}, "mean_frequency_cm-1": 374, "mean_frequency_by_element_cm-1": {"Mg": 281, "Ta": 178, "O": 455}, "debye_temperature_of_the_mean_frequency_K": 717, "widest_gap_cm-1": 151, "branch_groups": [{"branches": 50, "range_cm-1": [0, 658], "kinetic_energy_percent": {"O": 64, "Ta": 24, "Mg": 12}}, {"branches": 4, "range_cm-1": [809, 939], "kinetic_energy_percent": {"O": 97}}], "zero_point_energy_meV_per_atom": 69.5, "vibrational_free_energy_meV_per_atom": {"50 K": 69, "100 K": 68, "200 K": 60, "298 K": 44, "600 K": -39, "1000 K": -204}, "vibrational_entropy_J_per_K_mol_atoms": {"50 K": 1.1, "100 K": 4.3, "200 K": 11.8, "298 K": 18.5, "600 K": 33.3, "1000 K": 45.4}, "isochoric_heat_capacity_J_per_K_mol_atoms": {"50 K": 2.5, "100 K": 7.2, "200 K": 14.8, "298 K": 18.8, "600 K": 23.0, "1000 K": 24.2}, "isochoric_specific_heat_at_298_K_J_per_g_K": 0.35, "mean_on_site_force_constant_N_per_m": {"Mg": 126, "Ta": 496, "O": 234}, "rms_displacement_along_one_axis_at_298_K_Å": {"Mg": 0.084, "Ta": 0.06, "O": 0.076}, "rms_displacement_along_one_axis_at_0_K_Å": {"Mg": 0.053, "Ta": 0.027, "O": 0.054}, "rms_displacement_by_axis_at_298_K_Å": {"Mg": {"a": 0.088, "b": 0.083, "c": 0.08}, "Ta": {"a": 0.064, "b": 0.055, "c": 0.059}, "O": {"a": 0.075, "b": 0.076, "c": 0.077}}}, "ground_state": {"method": "r²SCAN", "program": "dft", "energy_above_hull_meV_per_atom": 77, "magnetic_order": "none"}, "notes_on_the_results": {"notes": ["The zone's boundary is listed only where a wave doubles the cell. The softest mode there has 97% of its kinetic energy on Ta, and moves the atoms mostly along a. Ta moves furthest.", "The remaining notes are on the crystal's structure and ground state.", "The crystal lies 77 meV per atom above another structure of this formula, one built by analogy with a form of CdTa₂O₆, in space group Pbcn.", "Another structure of this formula, a measured one (COD 2002433) in space group P4_2/mnm, lies 71 meV per atom below the crystal."]}, "run_times": {"this_property": ["r²SCAN single point, 33 runs (18 atoms, 64 k-points): 16 to 26 s each on 4 vCPUs (AMD EPYC), summing to 11 min.", "r²SCAN single point, 102 runs (36 atoms, 32 k-points): 12 to 22 s each on 16 vCPUs (AMD EPYC), summing to 26 min.", "r²SCAN DFPT permittivity and Born charges with their ground state (18 atoms, 54 k-points, further k-points of its own for the field's response): 21 s on 16 vCPUs (AMD EPYC).", "phonopy, phonon spectrum and thermal properties from given force constants (18 atoms): 10 s on 4 vCPUs (Intel Xeon).", "phonopy, phonon density of states from given force constants (18 atoms): 3 s on 4 vCPUs (Intel Xeon).", "phonopy, phonon dispersion from given force constants (18 atoms): 2 s on 4 vCPUs (Intel Xeon).", "Together these used 7.7 vCPU-hours."]}}